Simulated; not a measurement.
{"formula": "Cu6TiGeS8", "space_group": "F-43m", "property": "relaxed structure and formation energy", "method": {"name": "r²SCAN", "program": "dft", "known_error": "On compounds other than oxides and halides in our tests, it missed measured formation enthalpies by 0.06 eV per atom and volumes by 1.6% on average. Its competing phases and elements may have used any of our builds. Put on one zero, their energies agreed within 0.13 meV per atom in nine of ten, but about one magnetic run in fifty ended in another state."}, "notes": ["A learned potential took the relaxation's first steps, and DFT finished it. No distortion of lower symmetry was looked for, except any that an order of spins or orbitals brings, so the crystal may be unstable against one.", "The hull is built from a list of measured and predicted phases of these elements, in the same method. Most of those were relaxed by a learned potential and then loosely by DFT, which in a few left the potential's cell as it was.", "In our tests the cohesive energies of 22 transition metals missed by 0.4 eV per atom on average, and a compound carries its elements' errors in proportion.", "The states at the Fermi level are averaged over about 0.1 eV.", "A label such as S1 counts that element's sites, in the structure's order.", "Our list of phases has no other structure of this formula, so none was compared."], "caution": "Some of these results are doubtful; see the notes after them.", "structure": {"cell": {"a": 10.516}, "sites": [["Cu", "24f", 0.2496, 0, 0], ["Ti", "4c", 0.25, 0.25, 0.25], ["Ge", "4d", 0.75, 0.75, 0.75], ["S", "16e", 0.1245, 0.1245, 0.1245], ["S", "16e", 0.6255, 0.6255, 0.6255]], "relaxed_in": "r²SCAN", "before_relaxation": {"source": "a calculated one, made by putting other elements into a structure from the Materials Project or the Crystallography Open Database and relaxing it with the learned potential PET-OMat", "space_group": "F-43m", "cell": {"a": 10.587}, "sites": [["Cu", "24f", 0.2498, 0, 0], ["Ti", "4c", 0.25, 0.25, 0.25], ["Ge", "4d", 0.75, 0.75, 0.75], ["S", "16e", 0.1246, 0.1246, 0.1246], ["S", "16e", 0.6254, 0.6254, 0.6254]]}}, "values": {"formation_energy_eV_per_atom": -0.576, "energy_above_hull_meV_per_atom": 24, "cohesive_energy_eV_per_atom": 4.05, "band_gap_eV": 0.0, "states_at_fermi_level_per_eV_per_atom": 0.9, "unenhanced_sommerfeld_coefficient_mJ_per_K2_per_mol_of_atoms": 2.13, "density_g_per_cm3": 4.33, "volume_Å3_per_atom": 18.17, "magnetic_order": "none", "kind_of_order_is_decided_in_this_method": false, "list_of_orders": [{"order": "parallel spins", "energy_meV_per_magnetic_atom": -2.0}, {"order": "no moments", "energy_meV_per_magnetic_atom": 0}], "dimensions_of_bonding": 3, "is_polar": false, "nearest_neighbours_Å": {"Cu–S": 2.27, "Ge–S": 2.27, "Ti–S": 2.29}, "neighbours": {"Cu": "4 S (2 at 2.27 and 2 at 2.28 Å) [CuS₄ tetrahedron]", "Ti": "4 S at 2.29 Å [TiS₄ tetrahedron]", "Ge": "4 S at 2.27 Å [GeS₄ tetrahedron]", "S1": "3 Cu at 2.27 Å and 1 Ti at 2.29 Å", "S2": "1 Ge at 2.27 Å and 3 Cu at 2.28 Å"}, "shortest_distances_of_other_pairs_Å": {"Cu–Cu": 3.71, "Cu–Ti": 3.72, "Cu–Ge": 3.72}, "lowest_mixture_of_other_formulas": [{"formula": "Cu13TiGe3S16", "space_group": "P-43n", "share_of_atoms": 0.688, "formation_energy_eV_per_atom": -0.513, "structure_is_by_analogy": true}, {"formula": "CuS", "space_group": "R-3m", "share_of_atoms": 0.167, "formation_energy_eV_per_atom": -0.293, "structure_is_from": "our own calculations"}, {"formula": "CuTi2S4", "space_group": "Fd-3m", "share_of_atoms": 0.146, "formation_energy_eV_per_atom": -1.359, "structure_is_from": "the Materials Project"}], "energy_above_that_mixture_meV_per_atom": 24}, "notes_on_the_results": {"notes": ["Through its 4 S, Cu shares corners with 8 Cu (Cu–S–Cu 109 to 110°), 2 Ti and 2 Ge. Through its 4 S, Ti shares corners with 12 Cu. Through its 4 S, Ge shares corners with 12 Cu.", "The formation energy is relative to fcc Cu, ω-Ti (lower in r²SCAN than its usual form), diamond Ge and orthorhombic S₈.", "The CuS in the mixture lies 8 meV per atom below a measured form, which is in space group P6_3/mmc (COD 9009723).", "The magnetic order is undecided, since the lowest states are too close to rank with confidence. One of them has a net moment of 1.6 μB per formula unit, and the values are for another.", "This is the lowest state found from eight collinear starts. The list's distances and energies, per Cu, are from rougher runs with fewer k-points, on the structure relaxed from parallel spins. The differences below zero are too small for those runs to tell, and the lowest had no final run.", "Its Fermi level lies about 0.2 eV below a gap of about 0.8 eV, with 2 holes between them for every 16 atoms."]}, "run_times": {"relaxation_and_ground_state": ["The learned potential PET-MAD, first guess at the structure, which DFT may not use (16 atoms): 12 s on 4 vCPUs (AMD EPYC).", "r²SCAN single point, 8 runs (16 atoms): from 10 s (5×5×5 k-mesh, light settings) to 34 s (5×5×5 k-mesh, spin-polarised, light settings) on 4 vCPUs (AMD EPYC), summing to 2.7 min.", "r²SCAN single point, 4 runs: from 14 s (16 atoms, 9×9×9 k-mesh) to 57 s (32 atoms, 64 k-points, spin-polarised, light settings) on 16 vCPUs (AMD EPYC), summing to 2.5 min.", "r²SCAN relaxation, 2 runs (16 atoms, 5×5×5 k-mesh, spin-polarised, 5 steps): 14 to 20 s each on 16 vCPUs (AMD EPYC).", "r²SCAN single point with band energies (16 atoms, 6×6×6 k-mesh, bands at 47 k-points): 13 s on 16 vCPUs (AMD EPYC).", "Together these used 64 vCPU-minutes."]}}